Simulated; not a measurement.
{"property": "adsorption energy beyond DFT", "adsorbate": "BCl3", "adsorbate_name": "boron trichloride", "adsorbate_formula": "BCl3", "surface": "bare Ru(0001)", "series": ["Adsorption of chlorinating gases on bare Ru(0001), changing the gas", "Adsorption of compounds of B on bare Ru(0001), changing the ligands", "Adsorption of the compounds MCl3 on bare Ru(0001), changing the central atom M", "Adsorption of BCl3 on the close-packed faces of bare metals, changing the metal", "Adsorption of BCl3 on the metals, nitrides and oxides that meet in selective deposition, changing the surface", "Adsorption of BCl3 on Ru(0001), changing how the surface is ended"], "definition": "The energy of the slab with one adsorbate, less those of the relaxed clean slab and the free adsorbate, so that a negative one means binding. It has no zero-point, thermal or spin–orbit term.", "slab": "The slab was cut from the bulk crystal, with 4 atomic layers. The lowest 2 are held at the bulk's places. Its cell has 64 Ru, and one adsorbate on one side, which is 0.99 per nm².", "structures": "A value beyond DFT is from single points on r²SCAN+rVV10's lattice and structures, and not at its own minimum. The structure with the adsorbate is the lowest found in which it stays whole, from poses that learned potentials proposed. 3 of its Cl are each bonded to 1 Ru of the surface; its B is bonded to 3 Ru of the surface.", "methods": {"RPA": "Exact exchange and the RPA's correlation on PBEsol's orbitals, with PAW, cutoffs of 570 eV for the orbitals and 200 eV for the response, and the DFT code's own corrections for that cutoff and for the mesh. It takes the whole slab, without spin, in a cell 22 Å high, with a shifted 2×2 mesh, and the free adsorbate in a box. The slab has Fermi–Dirac smearing of 0.1 eV.", "the functionals": "Plane-wave PAW DFT, with a dipole correction and Gaussian smearing of 0.2 eV, extrapolated to none. r²SCAN+rVV10 relaxed the slabs at a cutoff of 570 eV with a shifted 2×2 mesh, and their energies are single points with a shifted 3×3 mesh. rev-vdW-DF2 and vdW-DF2 each relaxed the lowest structure and its references again, with no search of its own (so a looser form may be lower in it) and with the slab scaled to its own lattice, at 510 eV (570 for vdW-DF2). The free adsorbate is in a box, at Γ with 0.01 eV of smearing. The DFT code's cutoffs are the middle of a smooth edge, and its single points have its search for lower electronic states. The slab's runs have no spin."}, "known_errors": {"beyond DFT": "This sort of face and adsorbate is unchecked against measurements. Against 16 measured energies of NH₃ and small organic molecules on Cu, Ag, Au and Pt, RPA erred by 0.12 eV (18%) on average, and missed our marks for changes between like cases; r²SCAN+rVV10 erred by 0.22 eV (31%) in the same cases. In tests of convergence alone, a finer mesh or a higher response cutoff moved the RPA by 0.01 eV (1%) on average.", "the functionals": "Against 16 measured energies of NH₃ and small organic molecules on Cu, Ag, Au and Pt, r²SCAN+rVV10 failed our check. It missed them by 0.22 eV on average (31% of their mean), always binding too strongly, and changes between like cases by 0.22 eV (42%). The other methods' errors in the energies were 11% in rev-vdW-DF2, 34% in vdW-DF2 and 55% in RPBE (4 cases). None of those adsorbates had B or Cl. Against the RPA on its own structures, on Cu, Ru, Mo and TiN, r²SCAN+rVV10 bound molecules more strongly by 0.42 eV on average (44%, in 38 cases), and atoms and radicals by 0.45 eV (12%, in 17). rev-vdW-DF2 did so by 21% and 13%. In 70 random cases, two searches that were at least as thorough as this one differed by over 0.05 eV in five (by up to 1.2 eV, or about 50%), and in a sixth only one of them found a minimum with the molecule whole. So a lower structure is missed in a few per cent or more. In 25 cases, 1.3 to 2 times the area moved the energy by 0.02 eV on average (1%), and 0.19 at most. On ten metallic faces two more held layers moved CO's and O's energies by 0.06 eV on average (2%), and by 0.13 at most."}, "notes": ["In r²SCAN+rVV10 the search also met a lower product of a reaction, so the whole adsorbate is at best metastable."], "adsorption_energy_eV": {"RPA": -1.31, "r²SCAN+rVV10": -1.97, "rev-vdW-DF2": -1.66, "vdW-DF2": -0.63}, "agreement": "All the methods agree on the sign.", "structure": {"about": "In Å, from the slab's nearest atom, with z along the outward normal.", "cell_ang": [[10.788, 0.0, 0.0], [-5.394, 9.343, 0.0], [0.0, 0.0, 27.0]], "adsorbate": ["B -1.39 0.80 1.71", "Cl -2.92 -0.08 2.44", "Cl 0.14 -0.08 2.43", "Cl -1.39 2.57 2.44"], "nearest_atoms_of_the_slab": ["Ru 0.00 0.00 0.00", "Ru -2.79 0.00 0.00", "Ru -1.39 2.42 0.00", "Ru 2.67 0.03 -0.08", "Ru 1.31 -2.33 -0.08", "Ru -0.03 4.72 -0.08", "Ru -4.10 -2.33 -0.08", "Ru -2.76 4.71 -0.08", "Ru -5.46 0.03 -0.08", "Ru 1.35 2.39 -0.08", "Ru -1.40 -2.37 -0.08", "Ru -4.13 2.39 -0.08", "Ru -1.39 0.80 -2.10"]}, "run_times": ["the RPA on PBEsol's orbitals, in the DFT code, 2 runs (64 to 68 atoms): 150 to 155 s each on one H200.", "the RPA on PBEsol's orbitals, in the DFT code (4 atoms): 23 s on one H100."]}